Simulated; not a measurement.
{"material": "amorphous Si₆₄H₂₅C₁₁ at 2.160 g/cm³", "family": "covalent amorphous films", "design": {"base": "Si", "second": "H", "second_percent": 25, "third": "C", "third_percent": 11, "fourth": null, "fourth_percent": 0, "packing": 96}, "nominal_atomic_percent": {"C": 11.0, "H": 25.0, "Si": 64.0}, "method": "One cell of this glass, which learned potentials quenched from the melt and DFT then relaxed. One cell's values scatter about the glass's. Springs hindered gas molecules from forming while it was hot, and where there is Si they also hinder any O from bonding to C or H. The density is an input. So fast a quench leaves far more dangling bonds than a real film has, and the composition may really crystallise or unmix. VASP then calculated the cells in r²SCAN+rVV10 at one k-point, without spin. A cell counts as relaxed if no force is over 0.15 eV/Å. A learned potential proposes how the ions follow a strain or a field, and directions in which it slides are pinned. That can leave one cell's modulus a fifth too high. The moduli are Voigt's averages, an upper bound. Neighbours are counted within 0.4 Å of the sum of their covalent radii but not across four-membered rings, and their means are over the atoms other than hydrogen. The mean bond length averages each kind of bond's median, and leaves out bonds to hydrogen. The formation energy is from the elements' crystals and molecules, whose runs had their own cutoff and k-meshes, with no correction. The electrons' responses are plain r²SCAN's. The spectrum is of independent electrons on a finer mesh, with the empty bands raised by HSE06's shift. The index is at 633 nm, from ε∞ in a finite field, with that spectrum's dispersion. A defect's absorption can pull a cell's index below √ε∞.", "check_against_measurements": {"summary": "Against measurements on deposited films, at their measured densities, this method's mean error, and its root-mean-square error in a change, were: Young's modulus 15% high and 31% (9 cases, and 4 with no value); index 31% high and 76% (10 cases, and 7 with no value); dielectric constant κ 4% low and 23% (13 cases, and 1 with no value). Over amorphous materials of all sorts, they were 1% high and 2% for 50 bond lengths, and 1% high and 13% for 53 coordination numbers. The index did no better than predicting no change. No formation energy or thermal conductivity was compared.", "properties": {"Young's modulus": {"bar": "missed, with an error in a change of 31%, against a bar of 22% and 143% for predicting no change", "least_change_taken_as_resolved": "37%"}, "dielectric constant κ": {"bar": "missed, with an error in a change of 23%, against a bar of 15% and 40% for predicting no change", "least_change_taken_as_resolved": "27%"}, "mean bond length": {"bar": "missed, with an error in a change of 2.7% among films, against a bar of 2% and 22% for predicting no change", "least_change_taken_as_resolved": "4%"}, "mean coordination number": {"bar": "missed, with an error in a change of 13% (15% among films), against a bar of 10% and 69% for predicting no change", "least_change_taken_as_resolved": "17%"}}, "failed": {"refractive index": "an error in a change of 76%, against a bar of 3.5% and 18% for predicting no change"}}, "caution": "Some of these results are doubtful; see the notes after them.", "atoms_in_the_cell": {"C": 13, "H": 30, "Si": 77}, "density_g_per_cm3": 2.16, "youngs_modulus_gpa": 99.679, "mean_coordination": 3.978, "mean_bond_length_angstrom": 2.279, "formation_energy_ev_per_atom": 0.174, "pressure_gpa": 1.654, "static_dielectric_constant": 14.838, "refractive_index": 3.792, "bulk_modulus_gpa": 70.04, "shear_modulus_gpa": 39.468, "electronic_dielectric_constant": 13.068, "hse06_gap_between_levels_at_gamma_ev": 0.601, "failures": [], "structure_from_the_learned_potential": {"cubic_cell_side_angstrom": 12.177, "positions_angstrom": {"C": [[2.438, 4.713, 10.51], [11.312, 5.268, 11.774], [8.632, 11.736, 10.625], [10.259, 2.575, 11.514], [6.769, 3.196, 9.589], [5.565, 3.122, 10.514], [1.004, 1.785, 9.913], [9.937, 4.554, 9.133], [11.402, 5.042, 0.945], [7.984, 5.448, 11.968], [0.014, 2.785, 9.224], [7.686, 4.429, 0.874], [11.355, 2.065, 0.282]], "H": [[9.862, 1.768, 10.898], [8.406, 10.941, 11.333], [7.292, 3.511, 0.446], [1.364, 3.436, 0.992], [5.75, 2.441, 11.344], [8.691, 5.046, 11.253], [1.466, 4.362, 10.846], [5.334, 4.094, 10.94], [4.665, 2.77, 10.007], [10.914, 1.335, 0.965], [9.421, 2.984, 12.076], [9.349, 3.742, 8.7], [7.585, 3.714, 10.091], [10.527, 4.989, 8.325], [9.176, 0.55, 1.01], [7.088, 5.757, 11.427], [6.746, 0.339, 8.532], [2.778, 4.095, 9.679], [7.153, 2.201, 9.347], [3.136, 4.588, 11.34], [6.833, 1.946, 1.42], [9.253, 5.317, 9.483], [8.596, 4.159, 1.417], [1.303, 4.675, 2.708], [0.648, 3.515, 8.699], [5.147, 5.897, 10.699], [7.88, 0.339, 10.721], [8.439, 6.35, 0.198], [1.897, 2.36, 10.171], [9.585, 12.156, 10.939]], "Si": [[2.356, 6.525, 10.043], [2.414, 2.046, 4.108], [9.892, 7.832, 5.441], [8.221, 10.458, 2.742], [0.454, 1.017, 11.559], [7.247, 7.195, 2.745], [2.35, 10.447, 9.225], [9.103, 7.432, 7.627], [11.447, 10.423, 1.335], [10.221, 11.692, 5.645], [2.53, 5.505, 2.806], [5.955, 8.731, 9.85], [8.54, 2.379, 4.142], [10.99, 10.105, 9.188], [2.863, 9.268, 2.756], [4.646, 6.854, 9.676], [0.771, 5.449, 6.606], [5.494, 11.871, 11.499], [5.977, 8.001, 4.538], [1.81, 9.876, 11.326], [1.28, 11.082, 2.612], [4.363, 4.19, 2.407], [0.821, 7.066, 8.288], [3.58, 2.722, 6.051], [3.712, 11.643, 5.961], [2.951, 4.814, 6.688], [3.722, 1.96, 2.111], [7.459, 1.159, 5.816], [8.915, 9.897, 4.859], [1.927, 7.455, 1.753], [8.042, 5.437, 6.905], [6.847, 9.653, 5.958], [9.205, 0.702, 7.383], [11.221, 7.109, 11.328], [11.279, 2.092, 7.55], [4.595, 10.156, 8.695], [10.388, 8.303, 0.971], [9.824, 11.924, 2.081], [11.973, 10.979, 11.266], [0.509, 0.35, 6.743], [5.752, 0.925, 1.416], [3.673, 8.244, 4.696], [2.246, 6.375, 4.912], [11.041, 3.839, 10.418], [5.943, 4.265, 4.22], [3.455, 11.16, 0.138], [11.848, 10.361, 6.944], [1.561, 9.127, 7.498], [3.684, 1.057, 7.704], [1.767, 12.132, 4.75], [6.12, 6.08, 5.736], [5.93, 11.647, 5.179], [8.911, 11.073, 8.902], [0.411, 7.454, 3.562], [11.535, 9.298, 4.734], [9.259, 4.382, 5.183], [10.962, 6.394, 2.247], [6.453, 4.092, 7.954], [6.112, 11.354, 2.875], [10.904, 7.758, 9.131], [1.733, 0.468, 8.724], [4.738, 9.927, 1.634], [9.217, 6.279, 3.803], [8.083, 8.763, 1.191], [10.525, 1.072, 3.875], [7.598, 9.185, 8.163], [12.121, 3.371, 1.433], [0.103, 2.693, 3.744], [1.308, 7.677, 11.723], [5.381, 0.115, 9.09], [2.103, 0.601, 1.048], [3.661, 9.447, 6.655], [11.455, 3.782, 5.766], [6.268, 9.598, 12.033], [6.462, 5.114, 2.102], [4.825, 5.725, 7.666], [5.902, 2.832, 6.057]]}}, "structure_relaxed_by_dft": {"cubic_cell_side_angstrom": 12.177, "positions_angstrom": {"C": [[2.428, 4.712, 10.483], [11.295, 5.265, 11.783], [8.621, 11.748, 10.681], [10.22, 2.563, 11.519], [6.762, 3.188, 9.6], [5.559, 3.115, 10.539], [0.991, 1.785, 9.932], [9.902, 4.547, 9.133], [11.365, 5.042, 0.961], [7.986, 5.474, 11.954], [12.175, 2.793, 9.235], [7.749, 4.459, 0.886], [11.338, 2.08, 0.285]], "H": [[9.853, 1.753, 10.883], [8.387, 10.947, 11.386], [7.38, 3.514, 0.478], [1.358, 3.481, 0.997], [5.764, 2.456, 11.387], [8.693, 5.08, 11.229], [1.445, 4.369, 10.811], [5.32, 4.098, 10.944], [4.659, 2.736, 10.044], [10.921, 1.367, 1.008], [9.363, 2.949, 12.075], [9.339, 3.713, 8.7], [7.579, 3.714, 10.101], [10.504, 4.977, 8.325], [9.214, 0.564, 1.032], [7.063, 5.741, 11.429], [6.781, 0.326, 8.448], [2.777, 4.088, 9.654], [7.155, 2.192, 9.359], [3.119, 4.59, 11.324], [6.822, 1.952, 1.313], [9.196, 5.305, 9.46], [8.681, 4.23, 1.424], [1.274, 4.668, 2.751], [0.635, 3.53, 8.709], [5.135, 5.886, 10.713], [7.887, 0.374, 10.792], [8.42, 6.399, 0.164], [1.882, 2.365, 10.211], [9.59, 12.142, 10.997]], "Si": [[2.357, 6.535, 10.017], [2.449, 2.022, 4.092], [9.903, 7.857, 5.432], [8.215, 10.479, 2.744], [0.434, 1.019, 11.576], [7.26, 7.21, 2.76], [2.33, 10.445, 9.23], [9.082, 7.431, 7.609], [11.444, 10.419, 1.344], [10.216, 11.662, 5.663], [2.529, 5.468, 2.805], [5.945, 8.721, 9.847], [8.563, 2.374, 4.012], [10.974, 10.102, 9.213], [2.879, 9.251, 2.754], [4.652, 6.838, 9.673], [0.764, 5.445, 6.584], [5.489, 11.864, 11.433], [6.001, 8.026, 4.555], [1.804, 9.872, 11.331], [1.287, 11.072, 2.608], [4.386, 4.205, 2.398], [0.807, 7.071, 8.271], [3.62, 2.665, 6.061], [3.718, 11.648, 5.942], [2.926, 4.739, 6.724], [3.719, 1.977, 2.078], [7.514, 1.191, 5.754], [8.897, 9.898, 4.863], [1.978, 7.411, 1.729], [8.021, 5.425, 6.882], [6.85, 9.704, 5.968], [9.202, 0.711, 7.379], [11.209, 7.117, 11.34], [11.273, 2.091, 7.54], [4.569, 10.127, 8.667], [10.373, 8.316, 0.991], [9.85, 11.938, 2.114], [11.963, 10.976, 11.277], [0.52, 0.346, 6.762], [5.748, 0.928, 1.372], [3.7, 8.219, 4.686], [2.288, 6.347, 4.932], [11.012, 3.835, 10.429], [5.921, 4.28, 4.226], [3.456, 11.18, 0.11], [11.807, 10.38, 6.986], [1.536, 9.133, 7.475], [3.688, 1.025, 7.721], [1.763, 12.126, 4.757], [6.078, 6.096, 5.741], [5.933, 11.696, 5.181], [8.895, 11.1, 8.938], [0.49, 7.384, 3.56], [11.653, 9.241, 4.76], [9.24, 4.351, 5.17], [10.963, 6.407, 2.27], [6.442, 4.088, 7.963], [6.111, 11.394, 2.871], [10.889, 7.754, 9.137], [1.73, 0.472, 8.748], [4.728, 9.961, 1.626], [9.22, 6.276, 3.81], [8.068, 8.789, 1.196], [10.574, 1.055, 3.914], [7.599, 9.211, 8.169], [12.11, 3.386, 1.43], [0.139, 2.687, 3.745], [1.306, 7.668, 11.713], [5.43, 0.083, 9.024], [2.101, 0.602, 1.028], [3.639, 9.447, 6.622], [11.444, 3.777, 5.747], [6.259, 9.609, 12.015], [6.519, 5.106, 2.143], [4.805, 5.709, 7.666], [5.946, 2.843, 6.038]]}}, "notes_on_the_results": {"known_limit": "A later test found that the cells of amorphous Si₆₄H₂₅C₁₁ at 2.160 g/cm³ (a packing of 96) have partly unmixed. On average, Si is 91% of the atoms in a cell's richer half and 45% in the other, where a random mix would give about 71% and 57%. The means over the cells may therefore depend on their size, and needn't be a uniform film's. "}, "run_times": ["melt and quenches on learned NEPs in LAMMPS, and an anneal on PET-MAD-S 1.6, 6 runs (119 to 122 atoms): 6,171 to 6,600 s each on 4 vCPUs (AMD EPYC).", "r²SCAN+rVV10 relaxation in VASP, 6 runs (119 to 122 atoms): 599 to 1,313 s each on 16 vCPUs (AMD EPYC).", "r²SCAN response to a field in VASP, 4 runs (119 to 122 atoms): 1,068 to 3,599 s each on 16 vCPUs (AMD EPYC, Intel Xeon).", "r²SCAN+rVV10 force constants in VASP, 4 runs (119 to 122 atoms): 490 to 990 s each on 16 vCPUs (AMD EPYC, Intel Xeon).", "r²SCAN+rVV10 elastic constants in VASP, 6 runs (119 to 122 atoms): 852 to 1,840 s each on 16 vCPUs (AMD EPYC, Intel Xeon).", "HSE06 levels in VASP, 4 runs (119 to 122 atoms): 110 to 163 s each on 16 vCPUs (AMD EPYC, Intel Xeon).", "r²SCAN optical spectrum in VASP, 4 runs (119 to 122 atoms): 486 to 1,027 s each on 16 vCPUs (AMD EPYC)."]}